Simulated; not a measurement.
{"formula": "LuAu2", "space_group": "I4/mmm", "property": "Raman spectrum", "method": {"name": "harmonic modes at Γ, from force constants by perturbation theory in r²SCAN", "program": "The DFT code, with our own scripts for the modes and their symmetries", "known_error": "In our tests on 8 metals, half of 23 measured Raman lines were met within 2.1%, but three were 13 to 15% off."}, "notes": ["The lines' areas aren't calculated.", "The k-points can move a metal's low modes far: in our tests a denser mesh raised one by half in one metal, and made a large imaginary one real in another.", "The values leave out spin–orbit coupling."], "caution": "Some of these results are doubtful; see the notes after them.", "structure": {"cell": {"a": 3.652, "c": 8.906}, "sites": [["Lu", "2a", 0, 0, 0], ["Au", "4e", 0, 0, 0.3356]], "relaxed_in": "r²SCAN", "starting_structure": "a calculated one from the Materials Project"}, "values": {"lines_allowed_by_symmetry": 2, "strongest_line_cm-1": null, "strongest_line_percent_of_area": null, "strongest_line_efficiency_1e-9_per_cm_per_sr": null, "total_efficiency_1e-9_per_cm_per_sr": null, "lines": [{"frequency_cm-1": 82, "symmetry": "Eg", "kinetic_energy_and_motion": "Au 100%"}, {"frequency_cm-1": 119, "symmetry": "A1g", "kinetic_energy_and_motion": "Au 100%"}], "optical_modes_by_where_symmetry_allows_them": {"Raman": "A1g + Eg", "infrared": "A2u + Eu"}}, "ground_state": {"method": "r²SCAN", "program": "dft", "energy_above_hull_meV_per_atom": 0, "magnetic_order": "none"}, "notes_on_the_results": {"notes": ["In r²SCAN the crystal has no gap, so any laser would be in resonance.", "A separate calculation of its harmonic spectrum, by frozen waves, found no imaginary mode at its own wavevectors."]}, "run_times": {"this_property": ["r²SCAN DFPT Γ-point phonons with their ground state (3 atoms, 3,888 k-points): 2.9 min on 16 vCPUs (Intel Xeon)."]}}